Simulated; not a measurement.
{"material": "Tl on ZnS(110)", "family": "semiconductors under one contact", "design": {"semiconductor": "ZnS", "face": "(110)", "contact": "Tl"}, "name": "Tl on ZnS(110)", "semiconductor": "ZnS", "semiconductor_face": "(110)", "contact": "Tl", "contact_structure": "hcp", "contact_space_group": "P6_3/mmc", "spin": "none, so any magnetic order is left out", "terminating_element": null, "segregated_element": null, "method": "Periodic cells of alternating semiconductor and contact, each with two interfaces and its own orientation of the contact, which takes the strain. The learned potential PET-MAD chose each cell's endings and arrangement. Our DFT code then relaxed all but the semiconductor's middle in r²SCAN (PAW, 480 eV). A barrier joins r²SCAN's Fermi level to the bulk's HSE06 band edges through the electrostatic potential in that middle, with spin–orbit coupling in the valence edge. It and the interface energy are means of the cell's two interfaces. The interface energy is against the bulk semiconductor and the strained contact, whose strain energy is the learned potential's, at the chemical potentials given, which are in the middle of any range that is left free, and against the pure element for any added atoms. That with no reservoir has each cell at the potentials that favour it least, of those that the two crystals allow. A relaxation has settled once its forces are under 0.12 eV/Å and the next step promises under 0.03 eV, or once they are under 0.35 eV/Å and two steps have gained under 0.03 eV.", "check_against_measurements": {"summary": "The calculated electron barriers were compared with 84 published values, for cleanly laid metals and a few silicides on 16 semiconductors, and their difference between two semiconductors under one contact was 0.42 eV off (root mean square), or 0.38 eV without two partly finished cases. Diamond, SiC, GaN and ZnO were then set aside, as their barriers had been 0.6 to 1.2 eV off in separate checks of changing the contact, and on the other eleven it was 0.30 eV off, against 0.58 eV for predicting none, with barriers that were 0.16 eV too low on average, and nearly 0.4 eV on ZnS, ZnTe and CdTe. The difference between two contacts on one III–V crystal was worse than predicting none, and so was that between two nitrides or other such compounds on Si or Ge. On Ge, counting a later comparison, six of the seven contacts that were calculated under 0.35 eV measure 0.49 to 0.60. The ordered alloys, InAs, GaSb, AlSb, AlP, BP, BAs, BeTe, CdSe, the polar faces of CdS, compound contacts on any of these but Si and Ge, hole barriers, interface energies and the effect of changing the face are unchecked.", "properties": {"electron barrier": {"bar": "missed, with an error in a change of 0.42 eV, against a bar of 0.40 and 1.50 for predicting no change, once two partly finished cases are counted", "least_change_taken_as_resolved": "0.45 eV"}}, "failed": {"a barrier's change between two contacts on one III–V crystal": "an error in a change of 0.22 eV, against a bar of 0.40 and 0.17 for predicting no change", "a barrier's change between two nitrides or other such compounds on Si or Ge": "an error in a change of 0.36 eV, against a bar of 0.40 and 0.26 for predicting no change"}}, "notes": ["every interface is clean and at 0 K; the search lets the outer 3 to 4 Å of each crystal mix, which for a reactive metal can take up most or all of the contact, as that may be only 11 Å thick", "the search is short and can miss the lowest arrangement, and the barriers have no image lowering or band bending", "the k-mesh is shifted to leave out the zone's centre, so states at a band's very edge aren't sampled; a negative barrier means that the Fermi level lies in the band, and its size is rough", "VASP supplied the band edges' small steps from the k-mesh to the true extrema, and the spin–orbit shift"], "caution": "Some of these results are doubtful; see the notes after them.", "electron_barrier_eV": 1.74, "hole_barrier_eV": 1.62, "hse06_band_gap_eV": 3.36, "interface_energy_J_per_m2": 0.41, "interface_energy_with_no_reservoir_J_per_m2": 0.94, "values_are": "means over the cells", "cells_without_a_result": 0, "barrier_standard_error_eV": 0.14, "barrier_standard_error_is": "from the 0.14 eV by which such a contact's cells usually scatter", "chemical_potentials_against_the_elements_eV": {"Zn": -0.98, "S": -0.98, "Tl": 0.0}, "cells": [{"contact_face": "(10-10)", "contact_strains_percent": [5.2, -0.9], "area_angstrom2": 102.6, "formula": "S75Tl41Zn68", "electron_barrier_eV": 1.74, "hole_barrier_eV": 1.62, "interface_energy_J_per_m2": 0.41, "k_mesh": [4, 2, 1], "largest_force_eV_per_angstrom": 0.064, "relaxation_settled": true, "thickest_mixed_layer_angstrom": 2.5, "contact_atoms": 41, "contact_atoms_over_3.6_angstrom_from_the_semiconductors": 23, "structure_from_the_learned_potential": {"lattice_angstrom": [[3.81, 5.388, 0.0], [-11.43, 10.776, 0.0], [1.668, -2.483, 40.521]], "species": ["Tl", "Tl", "Tl", "Tl", "Tl", "Tl", "Tl", "Tl", "Tl", "Tl", "S", "Tl", "Tl", "Tl", "Tl", "Tl", "S", "S", "S", "S", "Tl", "Zn", "Zn", "Zn", "S", "Zn", "Zn", "S", "S", "S", "S", "Zn", "S", "S", "S", "S", "Zn", "S", "Zn", "Zn", "Zn", "Zn", "Zn", "Zn", "Zn", "Zn", "Zn", "S", "S", "S", "S", "S", "S", "S", "S", "S", "S", "Zn", "Zn", "Zn", "Zn", "Zn", "S", "S", "S", "S", "S", "Zn", "Zn", "Zn", "Zn", "Zn", "S", "S", "S", "S", "S", "Zn", "Zn", "Zn", "Zn", "Zn", "S", "S", "S", "S", "S", "Zn", "Zn", "Zn", "Zn", "Zn", "S", "S", "S", "S", "S", "Zn", "Zn", "Zn", "Zn", "Zn", "S", "S", "S", "S", "S", "Zn", "Zn", "Zn", "Zn", "Zn", "S", "S", "S", "S", "S", "Zn", "Zn", "Zn", "Zn", "Zn", "S", "S", "S", "S", "S", "Zn", "Zn", "Zn", "Zn", "Zn", "Zn", "Zn", "Zn", "Zn", "Zn", "S", "S", "S", "S", "S", "S", "S", "S", "S", "Zn", "S", "Zn", "Zn", "Zn", "Zn", "Zn", "Zn", "S", "S", "S", "S", "S", "Tl", "Tl", "Tl", "Tl", "Tl", "Tl", "Tl", "Tl", "Tl", "Tl", "Tl", "Tl", "Tl", "Tl", "Tl", "Tl", "Tl", "Tl", "Tl", "Tl", "Tl", "Tl", "Tl", "Tl", "Tl"], "cartesian_positions_angstrom": [[-4.244, 12.987, -18.02], [0.598, 2.722, -17.744], [-1.063, 6.334, -17.667], [-2.546, 9.239, -17.758], [-9.106, 10.712, -17.858], [-2.826, 3.471, -17.81], [-5.65, 10.15, -17.276], [2.128, 5.746, -16.897], [-4.819, 6.685, -16.587], [-7.502, 13.049, -15.761], [-2.592, 5.208, -15.478], [-7.591, 8.763, -14.668], [-0.037, 3.846, -14.484], [-0.414, 8.34, -14.51], [-3.614, 10.223, -14.182], [-7.63, 15.821, -14.05], [1.903, 7.044, -13.662], [-5.603, 7.09, -13.624], [-9.414, 12.322, -13.509], [-5.681, 12.218, -13.442], [-2.863, 6.392, -12.987], [-7.61, 11.206, -12.815], [-5.663, 8.083, -11.511], [-1.861, 2.616, -11.528], [-0.05, 4.083, -11.53], [-5.758, 13.502, -11.451], [1.852, 2.773, -11.462], [-3.796, 4.021, -11.484], [-3.813, 9.501, -11.403], [-7.632, 14.84, -11.427], [-7.609, 9.444, -11.382], [-1.921, 8.344, -10.999], [-5.705, 6.753, -9.579], [1.899, 6.725, -9.576], [-9.53, 12.149, -9.562], [-5.721, 12.16, -9.532], [0.038, 5.333, -9.594], [-1.893, 6.686, -9.448], [-7.617, 16.178, -9.539], [-3.826, 5.359, -9.544], [-3.821, 10.826, -9.501], [-7.631, 10.823, -9.45], [-1.901, 2.675, -7.663], [-5.699, 8.086, -7.646], [-9.526, 13.476, -7.638], [-5.728, 13.496, -7.613], [-1.909, 8.078, -7.558], [-0.005, 4.036, -7.643], [-3.802, 9.443, -7.618], [-3.814, 4.029, -7.629], [-7.626, 14.835, -7.624], [-7.612, 9.431, -7.606], [-5.715, 12.129, -5.719], [-1.905, 6.714, -5.691], [-5.71, 6.743, -5.731], [-9.525, 12.13, -5.724], [1.9, 6.742, -5.73], [-7.621, 10.787, -5.701], [-3.817, 5.38, -5.718], [-3.809, 10.785, -5.707], [-0.003, 0.008, -5.713], [0.011, 5.373, -5.728], [-7.62, 9.429, -3.81], [-3.81, 4.041, -3.81], [-3.81, 9.429, -3.81], [-7.62, 14.817, -3.81], [0.0, 4.041, -3.81], [-5.715, 13.47, -3.81], [-1.905, 8.082, -3.81], [-5.715, 8.082, -3.81], [1.905, 2.694, -3.81], [-1.905, 2.694, -3.81], [-5.715, 12.123, -1.905], [-1.905, 6.735, -1.905], [-5.715, 6.735, -1.905], [-9.525, 12.123, -1.905], [1.905, 6.735, -1.905], [-7.62, 10.776, -1.905], [-3.81, 5.388, -1.905], [-3.81, 10.776, -1.905], [0.0, 0.0, -1.905], [0.0, 5.388, -1.905], [-7.62, 9.429, 0.0], [-3.81, 4.041, 0.0], [-3.81, 9.429, 0.0], [-7.62, 14.817, 0.0], [0.0, 4.041, 0.0], [-5.715, 13.47, 0.0], [-1.905, 8.082, 0.0], [-5.715, 8.082, 0.0], [1.905, 2.694, 0.0], [-1.905, 2.694, 0.0], [-5.715, 12.123, 1.905], [-1.905, 6.735, 1.905], [-5.715, 6.735, 1.905], [-9.525, 12.123, 1.905], [1.905, 6.735, 1.905], [-7.62, 10.776, 1.905], [-3.81, 5.388, 1.905], [-3.81, 10.776, 1.905], [0.0, 0.0, 1.905], [0.0, 5.388, 1.905], [-7.62, 9.429, 3.81], [-3.81, 4.041, 3.81], [-3.81, 9.429, 3.81], [-7.62, 14.817, 3.81], [0.0, 4.041, 3.81], [-5.715, 13.47, 3.81], [-1.905, 8.082, 3.81], [-5.715, 8.082, 3.81], [1.905, 2.694, 3.81], [-1.905, 2.694, 3.81], [-5.715, 12.123, 5.722], [-1.909, 6.742, 5.722], [-5.719, 6.745, 5.731], [-9.519, 12.119, 5.718], [1.907, 6.734, 5.715], [-7.611, 10.765, 5.722], [-3.819, 5.395, 5.716], [-3.806, 10.774, 5.72], [0.005, 0.003, 5.705], [-0.007, 5.402, 5.697], [0.006, 4.031, 7.588], [-7.61, 14.804, 7.604], [-7.624, 9.424, 7.63], [-3.816, 9.434, 7.627], [-3.815, 4.053, 7.627], [-1.92, 2.71, 7.607], [-9.518, 13.466, 7.62], [-1.913, 8.096, 7.633], [-5.699, 13.446, 7.647], [-5.712, 8.073, 7.665], [-0.014, 5.426, 9.425], [-7.605, 16.176, 9.459], [-7.62, 10.744, 9.552], [-3.823, 5.396, 9.548], [-3.798, 10.766, 9.549], [1.915, 6.739, 9.524], [-1.908, 6.74, 9.538], [-9.518, 12.138, 9.554], [-5.725, 12.097, 9.555], [-5.722, 6.737, 9.577], [-7.566, 14.779, 11.372], [-0.016, 4.058, 11.362], [-7.626, 9.398, 11.419], [-3.813, 9.426, 11.42], [-1.993, 2.756, 11.395], [-3.836, 4.089, 11.456], [-1.923, 8.122, 11.44], [-9.509, 13.484, 11.454], [-5.705, 8.062, 11.514], [-5.597, 13.338, 11.513], [-0.082, 5.797, 12.809], [0.005, 0.316, 12.858], [1.894, 6.787, 13.38], [-9.684, 12.386, 13.512], [-1.813, 6.968, 13.542], [-5.717, 12.268, 13.578], [-5.592, 7.262, 13.712], [-7.652, 10.292, 14.05], [-3.892, 5.074, 14.172], [-3.817, 9.56, 14.22], [-7.346, 14.132, 14.71], [-0.238, 3.424, 14.801], [-7.547, 7.436, 15.678], [-0.198, 7.323, 16.13], [-9.457, 11.199, 16.96], [-1.873, 10.076, 17.245], [1.952, 4.153, 17.278], [-5.864, 10.213, 17.357], [-3.993, 7.544, 17.415], [-2.172, 4.83, 17.604], [-0.797, 1.868, 17.895], [-6.638, 13.221, 17.98], [-9.641, 13.036, 20.168], [0.333, 5.653, 19.712], [-1.608, 8.329, 19.975], [-3.325, 12.027, 19.367], [-8.167, 9.787, 19.689], [-7.588, 15.566, 20.113], [-1.932, 3.253, 20.619], [-3.842, 5.855, 20.439], [-4.918, 9.104, 20.4], [-6.211, 12.138, 21.154]]}, "structure_relaxed_in_r2scan": {"lattice_angstrom": [[3.81, 5.388, 0.0], [-11.43, 10.776, 0.0], [1.619, -2.547, 40.468]], "species": ["Tl", "Tl", "Tl", "Tl", "Tl", "Tl", "Tl", "Tl", "Tl", "Tl", "S", "Tl", "Tl", "Tl", "Tl", "Tl", "S", "S", "S", "S", "Tl", "Zn", "Zn", "Zn", "S", "Zn", "Zn", "S", "S", "S", "S", "Zn", "S", "S", "S", "S", "Zn", "S", "Zn", "Zn", "Zn", "Zn", "Zn", "Zn", "Zn", "Zn", "Zn", "S", "S", "S", "S", "S", "S", "S", "S", "S", "S", "Zn", "Zn", "Zn", "Zn", "Zn", "S", "S", "S", "S", "S", "Zn", "Zn", "Zn", "Zn", "Zn", "S", "S", "S", "S", "S", "Zn", "Zn", "Zn", "Zn", "Zn", "S", "S", "S", "S", "S", "Zn", "Zn", "Zn", "Zn", "Zn", "S", "S", "S", "S", "S", "Zn", "Zn", "Zn", "Zn", "Zn", "S", "S", "S", "S", "S", "Zn", "Zn", "Zn", "Zn", "Zn", "S", "S", "S", "S", "S", "Zn", "Zn", "Zn", "Zn", "Zn", "S", "S", "S", "S", "S", "Zn", "Zn", "Zn", "Zn", "Zn", "Zn", "Zn", "Zn", "Zn", "Zn", "S", "S", "S", "S", "S", "S", "S", "S", "S", "Zn", "S", "Zn", "Zn", "Zn", "Zn", "Zn", "Zn", "S", "S", "S", "S", "S", "Tl", "Tl", "Tl", "Tl", "Tl", "Tl", "Tl", "Tl", "Tl", "Tl", "Tl", "Tl", "Tl", "Tl", "Tl", "Tl", "Tl", "Tl", "Tl", "Tl", "Tl", "Tl", "Tl", "Tl", "Tl"], "cartesian_positions_angstrom": [[-4.302, 13.025, -18.085], [0.692, 2.743, -17.853], [-1.006, 6.29, -17.691], [-2.601, 9.043, -18.002], [-8.895, 10.703, -17.874], [-2.888, 3.484, -17.859], [-5.443, 10.199, -17.194], [2.132, 5.919, -16.843], [-4.998, 6.564, -16.62], [-7.533, 13.085, -15.725], [-2.627, 5.224, -15.58], [-7.609, 8.809, -14.731], [-0.033, 3.899, -14.475], [-0.432, 8.34, -14.57], [-3.585, 10.228, -14.117], [-7.63, 15.835, -14.02], [1.912, 7.09, -13.696], [-5.595, 7.167, -13.647], [-9.419, 12.322, -13.487], [-5.697, 12.202, -13.44], [-2.872, 6.417, -13.065], [-7.618, 11.186, -12.802], [-5.679, 8.084, -11.508], [-1.878, 2.633, -11.541], [-0.046, 4.07, -11.506], [-5.764, 13.485, -11.459], [1.854, 2.762, -11.446], [-3.81, 4.032, -11.503], [-3.817, 9.482, -11.364], [-7.633, 14.836, -11.408], [-7.625, 9.433, -11.36], [-1.916, 8.327, -10.995], [-5.708, 6.75, -9.573], [1.893, 6.729, -9.582], [-9.53, 12.142, -9.544], [-5.725, 12.152, -9.526], [0.035, 5.331, -9.586], [-1.9, 6.675, -9.442], [-7.622, 16.181, -9.536], [-3.831, 5.351, -9.554], [-3.822, 10.826, -9.489], [-7.633, 10.813, -9.44], [-1.905, 2.675, -7.668], [-5.698, 8.081, -7.646], [-9.526, 13.476, -7.631], [-5.733, 13.494, -7.614], [-1.911, 8.075, -7.559], [-0.006, 4.034, -7.635], [-3.803, 9.44, -7.607], [-3.818, 4.029, -7.63], [-7.628, 14.836, -7.617], [-7.613, 9.422, -7.597], [-5.716, 12.13, -5.718], [-1.905, 6.714, -5.691], [-5.712, 6.741, -5.728], [-9.524, 12.128, -5.72], [1.9, 6.744, -5.73], [-7.621, 10.785, -5.701], [-3.818, 5.378, -5.72], [-3.811, 10.785, -5.704], [-0.005, 0.009, -5.71], [0.011, 5.374, -5.727], [-7.62, 9.429, -3.81], [-3.81, 4.041, -3.81], [-3.81, 9.429, -3.81], [-7.62, 14.817, -3.81], [0.0, 4.041, -3.81], [-5.715, 13.47, -3.81], [-1.905, 8.082, -3.81], [-5.715, 8.082, -3.81], [1.905, 2.694, -3.81], [-1.905, 2.694, -3.81], [-5.715, 12.123, -1.905], [-1.905, 6.735, -1.905], [-5.715, 6.735, -1.905], [-9.525, 12.123, -1.905], [1.905, 6.735, -1.905], [-7.62, 10.776, -1.905], [-3.81, 5.388, -1.905], [-3.81, 10.776, -1.905], [0.0, 0.0, -1.905], [0.0, 5.388, -1.905], [-7.62, 9.429, 0.0], [-3.81, 4.041, 0.0], [-3.81, 9.429, 0.0], [-7.62, 14.817, 0.0], [0.0, 4.041, 0.0], [-5.715, 13.47, 0.0], [-1.905, 8.082, 0.0], [-5.715, 8.082, 0.0], [1.905, 2.694, 0.0], [-1.905, 2.694, 0.0], [-5.715, 12.123, 1.905], [-1.905, 6.735, 1.905], [-5.715, 6.735, 1.905], [-9.525, 12.123, 1.905], [1.905, 6.735, 1.905], [-7.62, 10.776, 1.905], [-3.81, 5.388, 1.905], [-3.81, 10.776, 1.905], [0.0, 0.0, 1.905], [0.0, 5.388, 1.905], [-7.62, 9.429, 3.81], [-3.81, 4.041, 3.81], [-3.81, 9.429, 3.81], [-7.62, 14.817, 3.81], [0.0, 4.041, 3.81], [-5.715, 13.47, 3.81], [-1.905, 8.082, 3.81], [-5.715, 8.082, 3.81], [1.905, 2.694, 3.81], [-1.905, 2.694, 3.81], [-5.712, 12.124, 5.722], [-1.907, 6.742, 5.72], [-5.718, 6.746, 5.728], [-9.517, 12.121, 5.719], [1.908, 6.735, 5.712], [-7.61, 10.766, 5.722], [-3.817, 5.396, 5.714], [-3.806, 10.774, 5.721], [0.007, 0.004, 5.702], [-0.005, 5.402, 5.694], [0.01, 4.029, 7.582], [-7.604, 14.806, 7.595], [-7.62, 9.43, 7.629], [-3.812, 9.435, 7.625], [-3.812, 4.052, 7.619], [-1.919, 2.712, 7.603], [-9.51, 13.464, 7.624], [-1.911, 8.095, 7.632], [-5.692, 13.447, 7.651], [-5.711, 8.077, 7.663], [-0.005, 5.423, 9.416], [-7.598, 16.183, 9.444], [-7.612, 10.749, 9.556], [-3.821, 5.396, 9.542], [-3.791, 10.769, 9.551], [1.92, 6.742, 9.512], [-1.9, 6.734, 9.53], [-9.512, 12.143, 9.557], [-5.716, 12.103, 9.557], [-5.716, 6.739, 9.57], [-7.569, 14.802, 11.35], [-0.009, 4.056, 11.344], [-7.616, 9.407, 11.421], [-3.796, 9.41, 11.406], [-1.98, 2.757, 11.384], [-3.827, 4.078, 11.432], [-1.907, 8.104, 11.439], [-9.499, 13.49, 11.467], [-5.704, 8.057, 11.52], [-5.61, 13.362, 11.514], [-0.059, 5.769, 12.81], [0.002, 0.318, 12.87], [1.896, 6.806, 13.374], [-9.691, 12.409, 13.53], [-1.8, 6.937, 13.53], [-5.723, 12.312, 13.585], [-5.538, 7.259, 13.705], [-7.664, 10.345, 14.046], [-3.889, 5.049, 14.148], [-3.85, 9.656, 14.189], [-7.314, 14.238, 14.703], [-0.24, 3.4, 14.941], [-7.496, 7.479, 15.652], [-0.263, 7.347, 16.112], [-9.502, 11.257, 17.028], [-1.868, 10.049, 17.369], [2.126, 4.028, 17.342], [-5.772, 10.279, 17.4], [-4.103, 7.571, 17.453], [-2.276, 4.853, 17.699], [-0.903, 1.799, 18.041], [-6.471, 13.225, 17.939], [-9.729, 13.064, 20.085], [0.35, 5.534, 19.583], [-1.655, 8.23, 19.922], [-3.388, 12.064, 19.346], [-8.028, 9.847, 19.63], [-7.481, 15.493, 20.14], [-2.019, 3.262, 20.684], [-4.027, 5.883, 20.496], [-4.857, 9.125, 20.405], [-6.201, 12.27, 21.107]]}}], "notes_on_the_results": {"notes": ["in cell 1 the two interfaces together are rich in the semiconductor's anions, as the search could choose among a face's endings and add atoms; a real contact with fewer to draw on could have another barrier", "in its cell the two crystals have mixed, so the interface isn't abrupt: the barrier there is that of the mixed layer found, and not of the contact's own crystal and face, and the interface energy includes the heat of that reaction, as far as this thin cell and short search let it go", "the search could add or remove atoms at the chemical potentials given, as if from a reservoir, and the interface energy includes what that gained; had the two crystals been their only source, with pure elements left over, the same cells would give 0.94 J/m², or less if those elements reacted in turn", "in cell 1 the thin contact has sheared, changed its structure or lost its order, as most atoms in its middle have left its crystal's sites, and the interface energy includes what that gained", "the calculated gap is 0.2 to 0.4 eV narrower than the measured one"]}, "run_times": ["structure search with the learned potential PET-MAD (184 atoms): 735 s on 16 vCPUs (AMD EPYC).", "r²SCAN relaxation in our DFT code (184 atoms): 279 s on 16 vCPUs (AMD EPYC).", "r²SCAN single point in our DFT code (184 atoms): 185 s on 60 vCPUs (AMD EPYC)."]}